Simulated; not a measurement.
{"formula": "Ca11Zn6Sb12", "space_group": "C2/m", "property": "electric field gradients and quadrupole couplings", "method": {"name": "r²SCAN+rVV10", "program": "dft", "known_error": "In our tests on 74 crystals, 83 quadrupole couplings of various elements lay typically 10% from the measured ones, and within 25% four times in five, though small ones can be far off."}, "notes": ["The gradients are for atoms at rest. Vzz is the tensor's principal value of largest size. A coupling is the size of eQVzz/h, for the isotope's tabulated quadrupole moment Q (Stone, IAEA, INDC(NDS)-0833, 2021). A site's number counts its element's sites in the structure's order.", "Spin–orbit coupling is left out, which can move the gradients at and beside Sb. In our tests it moved some heavy elements' by next to nothing, and Bi's in Bi₂Se₃ by over half.", "The remaining notes are on the crystal's structure and ground state.", "The ground state's band edges weren't searched for again with spin–orbit coupling, so its gap with that may be too wide. The ground state's two gaps alone don't show whether spin–orbit coupling has inverted the bands.", "With spin–orbit coupling a gap in r²SCAN+rVV10 is usually too narrow, unless the bands are inverted, so it needn't be nearer the real one than the gap without."], "caution": "Some of these results are doubtful; see the notes after them.", "structure": {"cell": {"a": 31.09, "b": 4.494, "c": 11.941, "beta": 109.8}, "sites": [["Ca", "2a", 0, 0, 0], ["Ca", "4i", 0.019, 0, 0.6801], ["Ca", "4i", 0.1151, 0, 0.5063], ["Ca", "4i", 0.1261, 0, 0.0181], ["Ca", "4i", 0.2006, 0, 0.342], ["Ca", "4i", 0.2789, 0, 0.1344], ["Zn", "4i", 0.2171, 0, 0.672], ["Zn", "4i", 0.4009, 0, 0.2571], ["Zn", "4i", 0.4537, 0, 0.7547], ["Sb", "4i", 0.0886, 0, 0.233], ["Sb", "4i", 0.1478, 0, 0.7828], ["Sb", "4i", 0.2946, 0, 0.863], ["Sb", "4i", 0.308, 0, 0.465], ["Sb", "4i", 0.4535, 0, 0.118], ["Sb", "4i", 0.4549, 0, 0.4993]], "relaxed_in": "r²SCAN+rVV10", "starting_structure": "a guess, made by putting other elements into another crystal's structure, and relaxing or resizing it with learned potentials"}, "values": {"sites": {"Ca1": {"Vzz_1e21_V_per_m2": -1.29, "asymmetry": 0.86, "isotope": "43Ca", "quadrupole_coupling_size_MHz": 1.27, "highest_NQR_line_MHz": 0.251}, "Ca2": {"Vzz_1e21_V_per_m2": 1.82, "asymmetry": 0.12, "isotope": "43Ca", "quadrupole_coupling_size_MHz": 1.8, "highest_NQR_line_MHz": 0.385}, "Ca3": {"Vzz_1e21_V_per_m2": -1.44, "asymmetry": 0.37, "isotope": "43Ca", "quadrupole_coupling_size_MHz": 1.42, "highest_NQR_line_MHz": 0.3}, "Ca4": {"Vzz_1e21_V_per_m2": -1.6, "asymmetry": 0.82, "isotope": "43Ca", "quadrupole_coupling_size_MHz": 1.57, "highest_NQR_line_MHz": 0.313}, "Ca5": {"Vzz_1e21_V_per_m2": -1.23, "asymmetry": 0.23, "isotope": "43Ca", "quadrupole_coupling_size_MHz": 1.21, "highest_NQR_line_MHz": 0.258}, "Ca6": {"Vzz_1e21_V_per_m2": 2.03, "asymmetry": 0.16, "isotope": "43Ca", "quadrupole_coupling_size_MHz": 2.0, "highest_NQR_line_MHz": 0.428}, "Zn1": {"Vzz_1e21_V_per_m2": 3.62, "asymmetry": 0.2, "isotope": "67Zn", "quadrupole_coupling_size_MHz": 10.7, "highest_NQR_line_MHz": 3.17}, "Zn2": {"Vzz_1e21_V_per_m2": 3.01, "asymmetry": 0.26, "isotope": "67Zn", "quadrupole_coupling_size_MHz": 8.88, "highest_NQR_line_MHz": 2.63}, "Zn3": {"Vzz_1e21_V_per_m2": 7.52, "asymmetry": 0.67, "isotope": "67Zn", "quadrupole_coupling_size_MHz": 22.2, "highest_NQR_line_MHz": 6.2}, "Sb1": {"Vzz_1e21_V_per_m2": -19.9, "asymmetry": 0.36, "Vzz_axis": "at 89° to its shortest bond (to Zn)", "isotope": "121Sb", "quadrupole_coupling_size_MHz": 261, "highest_NQR_line_MHz": 76.5}, "Sb2": {"Vzz_1e21_V_per_m2": -17.3, "asymmetry": 0.16, "Vzz_axis": "at 80° to its shortest bond (to Zn)", "isotope": "121Sb", "quadrupole_coupling_size_MHz": 227, "highest_NQR_line_MHz": 67.8}, "Sb3": {"Vzz_1e21_V_per_m2": 16.5, "asymmetry": 0.46, "Vzz_axis": "towards a neighbouring Zn", "isotope": "121Sb", "quadrupole_coupling_size_MHz": 216, "highest_NQR_line_MHz": 62.5}, "Sb4": {"Vzz_1e21_V_per_m2": -17.3, "asymmetry": 0.43, "Vzz_axis": "at 89° to its shortest bond (to Zn)", "isotope": "121Sb", "quadrupole_coupling_size_MHz": 227, "highest_NQR_line_MHz": 65.8}, "Sb5": {"Vzz_1e21_V_per_m2": -17.6, "asymmetry": 0.7, "Vzz_axis": "along b", "isotope": "121Sb", "quadrupole_coupling_size_MHz": 231, "highest_NQR_line_MHz": 64.3}, "Sb6": {"Vzz_1e21_V_per_m2": 34.2, "asymmetry": 0.82, "Vzz_axis": "along a (towards a neighbouring Sb)", "isotope": "121Sb", "quadrupole_coupling_size_MHz": 449, "highest_NQR_line_MHz": 122}}}, "ground_state": {"method": "r²SCAN+rVV10", "program": "dft", "energy_above_hull_meV_per_atom": 0, "magnetic_order": "none"}, "notes_on_the_results": {"notes": ["By Löwdin's projections, Sb1's p orbital along the axis of Vzz holds 1.53 electrons, and the two across it 1.40 each on average; Sb5's p orbital along the axis of Vzz holds 1.50 electrons, and the two across it 1.41 each on average; Sb6's p orbital along the axis of Vzz holds 1.03 electrons, and the two across it 1.49 each on average. These counts move charge from anions to cations, so they compare only between sites with like neighbours, and to about 0.03 electron. In our tests such counts followed large changes of a gradient, but not always those of about 10%.", "Where the asymmetry is near 1, Vzz's sign and axis say little.", "The remaining notes are on the crystal's structure and ground state.", "In r²SCAN+rVV10, a gap as narrow as this crystal's is often half the real one, or less."]}, "run_times": {"this_property": ["r²SCAN+rVV10 single point with electric field gradients (29 atoms, 48 k-points): 57 s on 16 vCPUs (Intel Xeon).", "r²SCAN+rVV10 single point (29 atoms, 48 k-points): 77 s on 16 vCPUs (Intel Xeon).", "Together these used 36 vCPU-minutes."]}}